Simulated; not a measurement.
{"formula": "BaMnBr5", "space_group": "C2/c", "property": "band gap", "method": {"name": "HSE06, without phonons or spin–orbit coupling", "program": "dft", "known_error": "We have no test on such magnets, and in our tests on 44 magnetic insulators of 3d metals HSE06 missed the measured gap by 0.7 eV on average."}, "notes": ["Whether the gap is direct is judged in the zone of the magnetic cell, which is twice as large as the crystal's primitive cell and folds its bands.", "The remaining notes are on the crystal's structure and ground state.", "r²SCAN+U+rVV10 can choose the wrong magnetic order, or give one to a crystal that really has none."], "values": {"band_gap_eV": 1.36, "gap_type": "indirect", "least_direct_gap_eV": 1.51, "sizes_of_the_largest_moments_within_atomic_spheres_μB": {"Mn": 3.94}}, "structure": {"cell": {"a": 11.544, "b": 6.795, "c": 11.712, "beta": 116.26}, "sites": [["Ba", "4e", 0, 0.4696, 0.25], ["Mn", "4a", 0, 0, 0], ["Br", "4e", 0, 0.9623, 0.25], ["Br", "8f", 0.1246, 0.3071, 0.5468], ["Br", "8f", 0.198, 0.1893, 0.1177]], "relaxed_in": "r²SCAN+U+rVV10 (U = 1.7 eV on Mn)", "starting_structure": "a calculated one from the Alexandria database"}, "ground_state": {"method": "r²SCAN+U+rVV10", "program": "dft", "energy_above_hull_meV_per_atom": 77, "band_gap_eV": 0.66, "magnetic_order": "antiferromagnetic"}, "run_times": {"this_property": ["HSE06 single point with band energies (28 atoms, 12 k-points, bands at 8 k-points, spin-polarised): 74 s on 32 vCPUs (Intel Xeon)."]}}